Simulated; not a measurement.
{"formula": "Th7Os3", "space_group": "P6_3mc", "property": "vacancy", "of": {"defect": "Os vacancy", "charge": 0}, "method": {"name": "r²SCAN supercell, relaxed in a fixed cell", "program": "dft", "known_error": "In 25 pure metals the vacancy's energy was 0.3 eV from the measured one on average and up to 1.1 eV off; no alloy or metallic compound was checked, and of magnetic compounds only two oxides, whose O vacancies were 0.3 and 0.9 eV too high."}, "notes": ["It is in a supercell of 60 atoms that repeats every 10.0 Å.", "In the compound the chemical potential of Os is at most its element's, and wherever it is lower, the vacancy costs less by as much.", "The values leave out spin–orbit coupling."], "values": {"formation_energy_with_its_atom_put_in_its_element_eV": 1.94, "the_same_with_no_atom_moved_eV": 2.1, "element_as": "hcp Os (space group P6_3/mmc)", "change_of_net_moment_muB": 0.0}, "structure": {"cell": {"a": 9.989, "c": 6.381}, "sites": [["Th", "2b", "1/3", "2/3", 0], ["Th", "6c", 0.126, 0.874, 0.2247], ["Th", "6c", 0.461, 0.539, 0.521], ["Os", "6c", 0.1867, 0.8133, 0.7653]], "relaxed_in": "r²SCAN", "starting_structure": "a calculated one from the Materials Project"}, "ground_state": {"method": "r²SCAN", "program": "dft", "energy_above_hull_meV_per_atom": 0, "magnetic_order": "none"}, "notes_on_the_results": {"notes": ["Relaxing moves the nearest atoms: 6 Th by between 0.06 Å inwards and 0.08 Å outwards.", "A learned potential (PET-OMat) gave DFT its first guess, and found no other low minimum by pushing the atoms around this vacancy."]}, "run_times": {"this_property": ["The learned potential PET-OMat, relaxations of a supercell with a vacancy (59 atoms, 1 defect position): 61 s on 16 vCPUs (AMD EPYC).", "r²SCAN relaxation in a fixed cell, 2 runs (18 k-points): 2.3 min (59 atoms, 4 steps) and 3.0 min (60 atoms, 5 steps) on 16 vCPUs (AMD EPYC).", "r²SCAN single point, 5 runs: from 34 s (20 atoms, 324 k-points) to 6.8 min (59 atoms, 108 k-points) on 16 vCPUs (AMD EPYC), summing to 17 min.", "r²SCAN single point (20 atoms, 54 k-points): 45 s on 4 vCPUs (AMD EPYC).", "Together these used 6.3 vCPU-hours.", "Its runs, timed or not, include those on the perfect crystal, but not any shared ones behind its element's energy."]}}